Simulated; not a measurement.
{"series": "Rh(cod)(Cp)* + O* → Rh(cyclo[CH2CH2CHCHCH2CHCHCH])(Cp)* + OH* (cod is 1,5-cyclooctadiene, C8H12) (Cp is cyclopentadienyl, C5H5), on the clean faces of conductors", "what_changes": "the face", "about": "These values are gathered from the members' own records, and the series may have further members that aren't given here. A pair of members is compared in the methods that have both. The methods disagree on it if two put it in opposite orders, each by more than any stated margin, and it's otherwise too close to tell if one is within that margin. Signs are counted likewise. A percentage is null where the mean size is within the margin. Agreement between methods doesn't show that they're right.", "quantities": [{"quantity": "the reaction's energy, in eV", "methods_and_checks": ["Plane-wave PAW DFT. rev-vdW-DF2 made the structures and vibrations, from starts that learned potentials proposed, and r²SCAN+rVV10, optB88-vdW and RPBE are single points on those structures. optB88-vdW is close kin to rev-vdW-DF2, so their agreement shows little, and RPBE has no dispersion, so it binds large fragments too weakly. A star marks what is adsorbed. Each fragment is alone in its cell on a clean face, where a film that grows is crowded and rough. Energies are electronic, with no zero-point energy unless they say so. Against 9 binding energies of H, O and small molecules on Ru, Rh and Ir, derived from measurements, the mean absolute error was 0.33 eV (29% of the mean size) in rev-vdW-DF2, 0.49 (43%) in r²SCAN+rVV10, 0.33 (29%) in optB88-vdW and 0.29 (25%) in RPBE. In rev-vdW-DF2, all of them were too strong. RPBE's error is mostly that of NH₃ and two alkanes, which it binds too weakly or not at all. In rev-vdW-DF2, 7 differences between them of over 0.2 eV (0.61 on average) were 25% off, and 100% had the right sign. So rev-vdW-DF2 missed our pass mark (0.2 eV and 25%, with differences under 50% off and 85% right in sign). Trends between faces are barely tested. No measured case had a halogen, a precursor or a large ligand, or was on Mo or a compound. In all 26 whole reactions that were checked against tabulated enthalpies (of metal halides, carbonyls and RuO₄), all four methods put the way from the gaseous precursor to the film too far uphill, by a mean 1.6 to 1.9 eV a molecule (47% to 57% of the mean size). Their spread doesn't show this error, and how it's shared among the steps is unknown."], "members": [{"member": "Rh(100)", "note": "Rh(cod)(Cp)* is taken as it lands from the gas, with no full bond from its Rh to the slab. A form with one may be much lower, and may be the one in which it lands on another face. Rh(cyclo[CH2CH2CHCHCH2CHCHCH])(Cp)* has a ring that lies on the slab, and holds its Rh by only one carbon, so it's well on the way to splitting.", "rev-vdW-DF2": -2.14, "r²SCAN+rVV10": -2.51, "optB88-vdW": -2.06, "RPBE": -0.61}, {"member": "Rh(111)", "note": "Rh(cod)(Cp)* is taken as it lands from the gas, with no full bond from its Rh to the slab. A form with one may be much lower, and may be the one in which it lands on another face. Rh(cyclo[CH2CH2CHCHCH2CHCHCH])(Cp)* is 0.15 eV higher in rev-vdW-DF2 in the lowest pose found with no bond past the usual limit.", "rev-vdW-DF2": -1.27, "r²SCAN+rVV10": -1.53, "optB88-vdW": -1.21, "RPBE": 0.03}, {"member": "Rh(211)", "note": "Rh(cod)(Cp)* has a ring that lies on the slab, and holds its Rh by only one carbon, so it's well on the way to splitting. Rh(cyclo[CH2CH2CHCHCH2CHCHCH])(Cp)* has a ring that lies on the slab, and holds its Rh by only one carbon, so it's well on the way to splitting.", "rev-vdW-DF2": -1.33, "r²SCAN+rVV10": -1.47, "optB88-vdW": -1.34, "RPBE": -1.56}], "agreement": {"margin": 0.05, "all methods but RPBE": {"on_each_member's_sign": {"agree": 3, "disagree": 0}, "on_each_pair's_order": {"agree": 2, "disagree": 1}}, "all methods": {"on_each_member's_sign": {"agree": 2, "disagree": 0, "too_close_to_tell": 1}, "on_each_pair's_order": {"agree": 1, "disagree": 2}}, "r²SCAN+rVV10 against rev-vdW-DF2": {"on_each_member's_sign": {"agree": 3, "disagree": 0}, "on_each_pair's_order": {"agree": 2, "disagree": 1}, "mean_difference": -0.257, "mean_absolute_difference_as_percent_of_the_mean_size": 16.2, "mean_absolute_difference_in_changes_between_members_as_percent_of_their_mean_size": 26.4}, "optB88-vdW against rev-vdW-DF2": {"on_each_member's_sign": {"agree": 3, "disagree": 0}, "on_each_pair's_order": {"agree": 3, "disagree": 0}, "mean_difference": 0.0433, "mean_absolute_difference_as_percent_of_the_mean_size": 3.2, "mean_absolute_difference_in_changes_between_members_as_percent_of_their_mean_size": 10.3}, "RPBE against rev-vdW-DF2": {"on_each_member's_sign": {"agree": 2, "disagree": 0, "too_close_to_tell": 1}, "on_each_pair's_order": {"agree": 2, "disagree": 1}, "mean_difference": 0.867, "mean_absolute_difference_as_percent_of_the_mean_size": 64.6, "mean_absolute_difference_in_changes_between_members_as_percent_of_their_mean_size": 202.3}}}, {"quantity": "the barrier, as the rise from the reactants to the highest of them, the top and the products, in eV", "methods_and_checks": ["Plane-wave PAW DFT. rev-vdW-DF2 made the structures and vibrations, from starts that learned potentials proposed, and r²SCAN+rVV10, optB88-vdW and RPBE are single points on those structures. optB88-vdW is close kin to rev-vdW-DF2, so their agreement shows little, and RPBE has no dispersion, so it binds large fragments too weakly. A star marks what is adsorbed. Each fragment is alone in its cell on a clean face, where a film that grows is crowded and rough. Energies are electronic, with no zero-point energy unless they say so. Against 15 barriers of small molecules on Ru, Rh, Ir and NiAl, derived from measurements (three are those of functionals that match molecular beams, one of them RPBE), the mean absolute error was 0.41 eV (46% of the mean size) in rev-vdW-DF2, 0.50 (55%) in r²SCAN+rVV10, 0.35 (39%) in optB88-vdW and 0.16 (18%) in RPBE. On average rev-vdW-DF2 put the 7 from the gas 0.56 eV (77%) too low, the 5 splittings on the surface 0.29 eV (31%) too low and the 3 recombinations 0.28 eV (22%) too high. In rev-vdW-DF2, 29 differences between them of over 0.2 eV (0.87 on average) were 58% off, and 86% had the right sign. So rev-vdW-DF2 missed our pass mark (0.2 eV and 25%, with differences under 50% off and 85% right in sign). RPBE met it. Trends between faces are barely tested. No measured case had a halogen, a precursor or a large ligand, or was on Mo or a silicide. In all 26 whole reactions that were checked against tabulated enthalpies (of metal halides, carbonyls and RuO₄), all four methods put the way from the gaseous precursor to the film too far uphill, by a mean 1.6 to 1.9 eV a molecule (47% to 57% of the mean size). Their spread doesn't show this error, and how it's shared among the steps is unknown."], "members": [{"member": "Rh(100)", "note": "Rh(cod)(Cp)* is taken as it lands from the gas, with no full bond from its Rh to the slab. A form with one may be much lower, and may be the one in which it lands on another face. Rh(cyclo[CH2CH2CHCHCH2CHCHCH])(Cp)* has a ring that lies on the slab, and holds its Rh by only one carbon, so it's well on the way to splitting. ", "r²SCAN+rVV10": 1.69, "optB88-vdW": 1.54, "RPBE": 1.82}, {"member": "Rh(111)", "note": "Rh(cod)(Cp)* is taken as it lands from the gas, with no full bond from its Rh to the slab. A form with one may be much lower, and may be the one in which it lands on another face. Rh(cyclo[CH2CH2CHCHCH2CHCHCH])(Cp)* is 0.15 eV higher in rev-vdW-DF2 in the lowest pose found with no bond past the usual limit.", "rev-vdW-DF2": 1.38, "r²SCAN+rVV10": 1.43, "optB88-vdW": 1.36, "RPBE": 1.73}, {"member": "Rh(211)", "note": "Rh(cod)(Cp)* has a ring that lies on the slab, and holds its Rh by only one carbon, so it's well on the way to splitting. Rh(cyclo[CH2CH2CHCHCH2CHCHCH])(Cp)* has a ring that lies on the slab, and holds its Rh by only one carbon, so it's well on the way to splitting.", "rev-vdW-DF2": 1.24, "r²SCAN+rVV10": 1.27, "optB88-vdW": 1.31, "RPBE": 1.34}]}]}